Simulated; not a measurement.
{"formula": "SrCu2GaAl", "space_group": "Imm2", "property": "orbital make-up of the electronic states", "method": {"name": "r²SCAN, with Löwdin's projections of the states", "program": "our DFT code", "known_error": "In our tests on 61 crystals, our DFT code and VASP agreed within 0.05 eV on a centre and 1 point on a share nine times in ten, but another choice of orbitals often changes a share by 10 to 60% of itself, and typically moves a centre by 0.1 eV, or by 0.3 for an early metal's d and 0.7 for a metal's p."}, "notes": ["Our DFT code projects the states on free atoms' orbitals, made orthogonal by Löwdin's method, and our own script averages over energy, so counts and shares are approximate.", "A shell's centre is the mean energy of the middle 80% of its filled states, over all its element's atoms, and its marks are the means around their 10% and 90% points. Its count includes its share of the bonds, so a formally empty shell has one too.", "Energies are from the Fermi level, and states are counted down to −12 eV, or −17 for Ga 4s, Ga 4p and Al 3p. A shell may have gaps between its marks, so its centre is a mean and needn't be a level. Weight in a distant band can pull a mark far out, and the centre too.", "Densities of states are of both spins, and are converged to about 5%, except beside narrow peaks and in dips. Those at the Fermi level are averaged over about 0.1 eV, so beside a steep edge they take in its tail.", "The rest of the states lies in shells that aren't named, such as most elements' outer s, or in no orbital, as between the atoms. Most metals' empty p shells aren't projected on, so their neighbours' counts and shares take in part of that weight.", "The empty d shell of Sr is projected on for the shares, and not for the counts.", "The d shell of Sr is wide enough to take in part of the neighbours' states, so its weight at the Fermi level can be too high."], "structure": {"cell": {"a": 4.284, "b": 4.322, "c": 10.309}, "sites": [["Sr", "2a", 0, 0, 0], ["Cu", "2a", 0, 0, 0.3751], ["Cu", "2b", 0, 0.5, 0.2465], ["Ga", "2a", 0, 0, 0.6201], ["Al", "2b", 0, 0.5, 0.7554]], "relaxed_in": "r²SCAN", "starting_structure": "a calculated one from the Alexandria database"}, "values": {"filled_shells": {"Cu 3d": {"electrons_per_atom": 9.8, "centre_eV": -3.07, "lower_mark_eV": -3.7, "upper_mark_eV": -2.2}, "Ga 4s": {"electrons_per_atom": 1.3, "centre_eV": -6.45, "lower_mark_eV": -8.5, "upper_mark_eV": -1.9}, "Ga 4p": {"electrons_per_atom": 2.8, "centre_eV": -2.51, "lower_mark_eV": -5.6, "upper_mark_eV": -0.4}, "Al 3p": {"electrons_per_atom": 2.6, "centre_eV": -2.72, "lower_mark_eV": -6.6, "upper_mark_eV": -0.5}}, "states_at_the_fermi_level_per_eV_per_atom": 0.42, "mean_states_per_eV_per_atom_in_ranges_from_the_fermi_level": {"−1.5 to 0 eV": 0.46, "−0.3 to 0 eV": 0.36, "0 to 0.3 eV": 0.49, "0 to 1.5 eV": 0.38}, "shares_at_the_fermi_level_percent": {"Ga 4p": 27, "Sr 4d": 27, "Al 3p": 17, "Cu 3d": 10, "Ga 4s": 2, "the rest": 18}, "states_at_the_fermi_level_per_eV_per_atom_of_its_element": {"Sr 4d": 0.56, "Cu 3d": 0.1, "Ga 4s": 0.04, "Ga 4p": 0.57, "Al 3p": 0.35}}, "ground_state": {"method": "r²SCAN", "program": "our DFT code", "energy_above_hull_meV_per_atom": 123, "magnetic_order": "none"}, "notes_on_the_results": {"notes": ["Within 1.5 eV of the Fermi level the density of states, per eV and atom and averaged over about 0.1 eV, is highest (0.56) at −1.35 eV. Within 1.5 eV of the Fermi level it is lowest (0.30) at the upper end of that range."]}, "run_times": {"this_property": ["Our DFT code, r²SCAN single point with density of states, 2 runs (5 atoms, 9×9×9 k-mesh, 17×17×17 k-mesh for the density of states): 37 to 40 s each on 16 vCPUs (Intel Xeon).", "Of these, the runs added for the analysis of the shells (methods run: r²SCAN) used 11 vCPU-minutes.", "Of these, the runs added for the analysis of the Fermi level (methods run: r²SCAN) used 9.9 vCPU-minutes.", "A calculation may also rest on runs that weren't added for it."]}}